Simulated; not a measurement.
{"formula": "C24H24N2O12", "space_group": "P-1", "property": "relaxed structure and formation energy", "method": {"name": "r²SCAN+rVV10", "program": "dft", "known_error": "On molecular and organic crystals with hydrogen in our tests, none with a Hubbard U, it put 14 formation energies 0.1 eV per atom below their measured enthalpies, and made volumes 5% too small, on average. Its competing phases and elements may have used any of our builds. Put on one zero, their energies agreed within 0.13 meV per atom in nine of ten, but about one magnetic run in fifty ended in another state."}, "notes": ["The hull is built from a list of measured and predicted phases of these elements, in the same method. Most of those were relaxed by a learned potential and then loosely by DFT, which in a few left the potential's cell as it was.", "The formation energy leaves out zero-point energy, which matters with so much hydrogen, and in our tests those of compounds rich in N–H bonds lay 0.06 to 0.19 eV per atom below their measured enthalpies.", "The cohesive energy is relative to free atoms, and not to free molecules.", "An organic compound can lie far above the hull and still keep, since its bonds change only over high barriers.", "The groups are judged by their atoms' distances, and leave out bonds to metals.", "A label such as C1 counts that element's sites, in the structure's order.", "The formation energy is relative to graphite, H₂ molecules, O₂ molecules and N₂ molecules.", "Our list of phases has no other structure of this formula, so none was compared."], "caution": "Some of these results are doubtful; see the notes after them.", "values": {"formation_energy_eV_per_atom": -0.449, "energy_above_hull_meV_per_atom": 185, "cohesive_energy_eV_per_atom": 5.04, "band_gap_eV": 1.43, "gap_is_direct": true, "least_direct_gap_eV": 1.43, "density_g_per_cm3": 1.69, "volume_Å3_per_atom": 8.42, "magnetic_order": "none", "covalent_groups_of_non_metals_per_formula_unit": {"C7H5O5": 2, "C10H10N2": 1, "H2O": 2}, "dimensions_of_bonding": 0, "is_polar": false, "nearest_neighbours_Å": {"H–O": 0.98, "C–H": 1.08, "H–N": 1.08, "C–O": 1.26, "C–C": 1.37}, "neighbours": {"C1, C3 and C5": "1 O at 1.35 to 1.36 Å and 2 C at 1.39 to 1.40 Å", "C2, C7, C9 and C12": "1 H at 1.08 Å and 2 C at 1.37 to 1.40 Å (C–C–C 120°)", "C4 and C11": "3 C at 1.40 to 1.48 Å", "C6": "2 O at 1.26 and 1.28 Å (122° apart) and 1 C at 1.48 Å", "C8 and C10": "1 H at 1.08 Å, 1 N at 1.34 Å and 1 C at 1.37 to 1.38 Å (N–C–C 120 to 121°)", "H1, H4, H7, H9, H11 and H12": "1 C at 1.08 Å", "H2, H5 and H8": "1 O at 0.98 to 0.99 Å, facing 1 O at 1.76 to 1.81 Å (O–H···O 148 to 170°)", "H3 and H10": "1 O at 0.98 to 0.99 Å, facing 1 O at 1.70 to 1.73 Å (O–H···O 156 to 174°)", "H6": "1 N at 1.08 Å, facing 1 O at 1.56 Å (N–H···O 175°)", "O1, O2 and O4": "1 H at 0.98 to 0.99 Å and 1 C at 1.35 to 1.36 Å", "O3 and O6": "1 C at 1.26 to 1.28 Å", "O5": "2 H at 0.98 Å (105° apart)", "N": "1 H at 1.08 Å and 2 C at 1.34 Å (C–N–C 122°)"}, "lowest_mixture_of_other_formulas": [{"formula": "C", "share_of_atoms": 0.363}, {"formula": "H2O", "space_group": "R-3", "share_of_atoms": 0.339, "formation_energy_eV_per_atom": -1.067, "structure_is_from": "the Materials Project"}, {"formula": "(NH4)4(CO3)(HCO3)2·H2O", "space_group": "Fmm2", "share_of_atoms": 0.298, "formation_energy_eV_per_atom": -0.915, "structure_is_from": "the Materials Project"}], "energy_above_that_mixture_meV_per_atom": 185}, "structure": {"cell": {"a": 7.356, "b": 8.595, "c": 8.789, "alpha": 81.16, "beta": 73.56, "gamma": 80.25}, "sites": [["C", "2i", -0.001, 0.2424, 0.164], ["C", "2i", 0.0478, 0.2065, 0.0079], ["C", "2i", 0.0797, 0.3619, 0.2032], ["C", "2i", 0.1811, 0.2871, 0.8897], ["C", "2i", 0.2128, 0.4432, 0.0843], ["C", "2i", 0.236, 0.2447, 0.7239], ["C", "2i", 0.263, 0.4057, 0.9283], ["C", "2i", 0.26, 0.9617, 0.3478], ["C", "2i", 0.3297, 0.9269, 0.1927], ["C", "2i", 0.4448, 0.1693, 0.2958], ["C", "2i", 0.4621, 0.0169, 0.0836], ["C", "2i", 0.4814, 0.8593, 0.8613], ["H", "2i", -0.0186, 0.1173, 0.9768], ["H", "2i", 0.0776, 0.6347, 0.5769], ["H", "2i", 0.1368, 0.9381, 0.737], ["H", "2i", 0.1588, 0.8957, 0.4372], ["H", "2i", 0.2638, 0.5579, 0.239], ["H", "2i", 0.2571, 0.1087, 0.5168], ["H", "2i", 0.2788, 0.8296, 0.1595], ["H", "2i", 0.3107, 0.4857, 0.4866], ["H", "2i", 0.3669, 0.4686, 0.8381], ["H", "2i", 0.4196, 0.63, 0.4042], ["H", "2i", 0.3834, 0.7818, 0.9386], ["H", "2i", 0.4824, 0.2623, 0.3465], ["O", "2i", 0.0412, 0.4008, 0.3527], ["O", "2i", 0.127, 0.8317, 0.7135], ["O", "2i", 0.1584, 0.1347, 0.6943], ["O", "2i", 0.2933, 0.5567, 0.1222], ["O", "2i", 0.2967, 0.5896, 0.4237], ["O", "2i", 0.358, 0.3155, 0.6163], ["N", "2i", 0.3186, 0.0808, 0.3959]], "relaxed_in": "r²SCAN+rVV10", "before_relaxation": {"source": "a measured one from the Crystallography Open Database", "space_group": "P-1", "cell": {"a": 7.657, "b": 8.782, "c": 8.862, "alpha": 82.3, "beta": 73.05, "gamma": 82.39}, "sites": [["C", "2i", 0.0045, 0.2421, 0.1586], ["C", "2i", 0.0541, 0.2067, 0.0033], ["C", "2i", 0.0819, 0.3601, 0.1986], ["C", "2i", 0.184, 0.2866, 0.8877], ["C", "2i", 0.2104, 0.4417, 0.0822], ["C", "2i", 0.2432, 0.2445, 0.7209], ["C", "2i", 0.2617, 0.4051, 0.9271], ["C", "2i", 0.268, 0.963, 0.3469], ["C", "2i", 0.336, 0.9279, 0.1924], ["C", "2i", 0.4426, 0.1699, 0.2937], ["C", "2i", 0.4626, 0.0174, 0.0839], ["C", "2i", 0.4854, 0.8586, 0.8628], ["H", "2i", 0.0004, 0.1292, 0.9762], ["H", "2i", 0.0331, 0.6558, 0.5912], ["H", "2i", 0.1142, 0.9225, 0.7346], ["H", "2i", 0.1832, 0.9031, 0.4189], ["H", "2i", 0.261, 0.556, 0.223], ["H", "2i", 0.266, 0.101, 0.511], ["H", "2i", 0.2975, 0.8445, 0.1606], ["H", "2i", 0.306, 0.506, 0.481], ["H", "2i", 0.3476, 0.4594, 0.8495], ["H", "2i", 0.4, 0.623, 0.417], ["H", "2i", 0.4025, 0.7953, 0.9322], ["H", "2i", 0.4788, 0.2521, 0.3295], ["O", "2i", 0.0434, 0.3984, 0.3496], ["O", "2i", 0.1208, 0.8315, 0.72], ["O", "2i", 0.1741, 0.1314, 0.6912], ["O", "2i", 0.2879, 0.5564, 0.1212], ["O", "2i", 0.2961, 0.5908, 0.4276], ["O", "2i", 0.3578, 0.3173, 0.6164], ["N", "2i", 0.3221, 0.0817, 0.3944]]}}, "measured": ["Measured at an unlisted temperature: a = 7.657 Å, b = 8.782 Å, c = 8.862 Å, α = 82.30°, β = 73.05° and γ = 82.39° (Zeitschrift für Kristallographie - New Crystal Structures 225, 701, 2010; COD 8102804). The relaxed volume is 7.2% smaller. In the measured cell, the relaxed fractional coordinates put every atom but H within 0.12 Å of its measured place, and every H within 0.37 Å. A measured place of H is often rough, above all where it was found with X-rays, which hardly see H and put it too near the atom that it is bonded to."], "notes_on_the_results": {"notes": ["DFT reaches this structure both by itself and after a learned potential has taken the relaxation's first steps. No distortion of lower symmetry was looked for, except any that an order of spins or orbitals brings, so the crystal may be unstable against one.", "Its volume ends 7% smaller than in the measured structure from which it began. The calculation leaves out thermal and zero-point expansion.", "The strongest bonds, judged by their lengths, form separate C₁₀H₁₀N₂, C₇H₅O₅ and H₂O groups, and the shortest contact between those is H–O at 1.56 Å. Between atoms other than H it is O–O at 2.63 Å.", "No moments survive from a start with parallel spins.", "The band gap is direct, at a point near k = (0.33, 0.56, 0.58). The conduction bands are as low at the zone-boundary point k = (0.5, 0.5, 0.5), to within 0.01 eV. Here k is in the reciprocal axes of the conventional cell.", "In our tests on crystals of molecules, so narrow a gap in r²SCAN+rVV10 was typically 25 to 40% narrower than HSE06's, which may itself be too narrow."]}, "run_times": {"relaxation_and_ground_state": ["The learned potential PET-MAD, first guess at the structure, which DFT may not use (62 atoms): 30 s on 4 vCPUs (Intel Xeon).", "r²SCAN+rVV10 single point, 2 runs (62 atoms, 3×3×3 k-mesh, spin-polarised): 16 to 17 s each on 16 vCPUs (AMD EPYC).", "r²SCAN+rVV10 relaxation, 4 runs (62 atoms): from 12 s (3×3×3 k-mesh, 2 steps) to 35 s (3×3×3 k-mesh, 14 steps) on 16 vCPUs (AMD EPYC), summing to 80 s.", "r²SCAN+rVV10 single point with band energies, 3 runs (62 atoms, 3×3×3 k-mesh): from 7 s (bands at 15 k-points) to 32 s (bands at 108 k-points) on 16 vCPUs, summing to 65 s.", "Together these used 49 vCPU-minutes."]}}